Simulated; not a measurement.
{"formula": "K3AgNp2O9", "space_group": "P-3m1", "property": "refractive index and optical absorption", "method": {"name": "r²SCAN by independent particles, moved to HSE06's gap, without excitons, local fields, phonons or spin–orbit coupling", "program": "dft", "known_error": "In our tests on 54 crystals with direct gaps over 1.2 eV, it missed the refractive index measured below the gap by 3% on average, while Abbe numbers were about a quarter too high, and absorption near the edge was often only half the measured."}, "notes": ["The onsets share the error of HSE06's gap. In our three tests on gaps that end in an empty f level, HSE06 without spin–orbit coupling lay 0 to 1.1 eV above the measured optical gap.", "The remaining notes are on the crystal's structure and ground state.", "The ground state's two gaps alone don't show whether spin–orbit coupling has inverted the bands.", "Where empty 5f levels set the gap, that in r²SCAN can be far narrower than a hybrid functional's, and we haven't tested it against measurement.", "With spin–orbit coupling a gap in r²SCAN is usually too narrow, unless the bands are inverted, so it needn't be nearer the real one than the gap without."], "caution": "Some of these results are doubtful; see the notes after them.", "structure": {"cell": {"a": 6.018, "c": 7.454}, "sites": [["K", "1a", 0, 0, 0], ["K", "2d", "1/3", "2/3", 0.3526], ["Ag", "1b", 0, 0, 0.5], ["Np", "2d", "1/3", "2/3", 0.8367], ["O", "3e", 0.5, 0, 0], ["O", "6i", 0.1805, 0.8195, 0.6898]], "relaxed_in": "r²SCAN", "starting_structure": "a calculated one from the Alexandria database"}, "values": {"refractive_index_at_long_wavelengths": 2.29, "electronic_permittivity": 5.26, "refractive_index_at_589_nm": 2.5, "refractive_index_at_589_nm_by_polarisation": {"across c": 2.46, "along c": 2.57}, "birefringence_at_long_wavelengths": 0.057, "birefringence_at_589_nm": 0.107, "abbe_number": null, "onset_of_direct_absorption_at_1_per_μm_eV": 2.51, "onset_above_band_gap_eV": 0.56, "onset_of_direct_absorption_at_10_per_μm_eV": 2.76, "direct_absorption_at_589_nm_per_μm": 0.81, "efficiency_of_an_ideal_solar_cell_0.5_μm_thick_by_direct_absorption_percent": 11.4}, "ground_state": {"method": "r²SCAN", "program": "dft", "energy_above_hull_meV_per_atom": 83, "magnetic_order": "none"}, "notes_on_the_results": {"notes": ["Every transition is moved up by 1.58 eV, which makes the least direct gap 1.96 eV, as in HSE06. That is also its band gap.", "The transition across r²SCAN's least direct gap, at A, is forbidden or nearly so: its Kane energy 2|p|²/m is under 0.01 eV. The first transition at that point whose mean Kane energy is 1 eV or more lies 1.85 eV higher.", "Direct absorption that is under 1 per μm, but can still matter in a thick piece, begins at the least direct gap of 1.96 eV.", "Some polarisation reaches 1 per μm at 2.06 eV, but from 2.13 to 2.48 eV none does, and only at 2.68 eV do they all. By axis, it is first reached at 2.68 eV across c and 2.06 eV along c. In between, the strongest absorption falls back to 0.00 per μm, at 2.36 eV.", "Up to 9 eV, the mean ε₂, smoothed by 0.1 eV, has peaks of 2.8 at 2.8 eV, 9.6 at 4.0 eV, 7.4 at 5.1 eV and 3.4 at 7.5 eV.", "Light of 589 nm lies above the direct gap, so the index there is the real part of a complex one, which we haven't tested and which can change fast with the wavelength. The mean index rises by 0.3071 from 656 to 486 nm, for an Abbe number of 4.9, which doesn't count, since the crystal absorbs at or near those wavelengths.", "Sunlight (AM1.5G) offers 15.5 mA/cm² above the band gap of 1.96 eV, of which a film 500 nm thick on a mirror, with no reflection at its front, absorbs 7.6. With only the radiative loss of a perfect absorber with that gap, a film's efficiency would be 11.4%. That is as uncertain as the absorption near the edge.", "The shift exceeds the gap that it corrects, so the strength of the absorption near the edge is uncertain. With an empty 5f shell, the real absorption can begin far under HSE06's gap. UO₃'s begins about 1 eV under it (Wei et al., Chem. Sci. 16, 6744, 2025), and uranyl salts absorb from 2.5 eV (Skrodzki et al., Sci. Rep. 8, 11629, 2018), though our HSE06 gives UO₂F₂ a gap of 5.0 eV. If p, d or f levels of Np form a band edge, spin–orbit coupling mixes them, which can brighten a weak or forbidden transition, though not one that parity forbids, and can shrink the spread between polarisations. r²SCAN misplaces the f levels of Np, so the transitions from or to them are unreliable.", "Spin–orbit coupling, which is left out, narrows the least direct gap by 0.41 eV, and may move the onsets by as much. The absorption at 589 nm could then be much stronger. A solar cell's efficiency could be far from this one.", "A weaker band lies below the main absorption, and the onset at 1 per μm may be either's."]}, "run_times": {"this_property": ["HSE06 single point with band energies (15 atoms, 100 k-points, bands at 5 k-points): 3.2 min on 16 vCPUs (Intel Xeon).", "r²SCAN single point with independent-particle optics, 2 runs (15 atoms, 144 k-points): 18 s (1 k-point for the optics, 42 empty bands) and 38 min (73 empty bands, k·p interpolation between the k-points) on 4 vCPUs.", "Together these used 3.4 vCPU-hours."]}}